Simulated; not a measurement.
{"formula": "Zn3P2S8", "space_group": "P-4n2", "property": "second-order optical susceptibility", "method": {"name": "r²SCAN perturbation theory to third order, for the electrons at low frequency with the ions held", "program": "The DFT code, with our own scripts for the figures over directions", "known_error": "In our tests on 17 crystals with gaps over 1.5 eV in r²SCAN, a main entry was typically 15% from the one measured with infrared light and at worst 3 times it, in NaNO₂, and small entries were far rougher."}, "notes": ["The response has local fields but no excitons, and keeps r²SCAN's own gap, which is about 2.7 eV on its k-mesh, though a mesh can miss the band edges.", "d is half of χ⁽²⁾, in Voigt's notation with x, y and z along a, b and c. Symmetry, and Kleinman's at low frequency, gives the entries that aren't listed, and all change sign in the inverted crystal.", "A powder's d is Kurtz and Perry's root mean square over orientations, which ignores phase matching. The largest d is a size, without its sign.", "Miller's ratio is the powder's d over the cube of the mean linear susceptibility.", "The remaining notes are on the crystal's structure and ground state.", "The gap in r²SCAN is typically 20 to 30% too narrow, by our tests."], "structure": {"cell": {"a": 7.833, "c": 9.096}, "sites": [["Zn", "2a", 0, 0, 0], ["Zn", "4h", 0, 0.5, 0.0154], ["P", "4f", 0.2423, 0.2577, 0.25], ["S", "8i", 0.0235, 0.7485, 0.8622], ["S", "8i", 0.0312, 0.237, 0.3749]], "relaxed_in": "r²SCAN", "starting_structure": "a measured one from the Crystallography Open Database"}, "values": {"powder_d_pm_per_V": 13.8, "largest_d_with_pump_and_harmonic_polarised_alike_pm_per_V": 18.8, "light_polarised_for_that_d": "at θ = 55° from z and φ = 0° from x", "d_pm_per_V": {"d31": 16.3}, "refractive_indices_for_light_polarised": {"across c": 2.27, "along c": 2.309}, "miller_ratio_pm_per_V": 0.184}, "ground_state": {"method": "r²SCAN", "program": "dft", "energy_above_hull_meV_per_atom": 0, "magnetic_order": "none"}, "run_times": {"this_property": ["r²SCAN DFPT Raman tensors and χ⁽²⁾ with their ground state (26 atoms, 3×3×3 k-mesh, further k-points of its own for the field's response): 2.9 min on 16 vCPUs (AMD EPYC)."]}}